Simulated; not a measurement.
{"formula": "CuC32N8Cl16", "space_group": "C2/m", "property": "Bader charges", "method": {"name": "r²SCAN+rVV10, with Bader's analysis of the density", "program": "our DFT code", "known_error": "In our tests on over 100 crystals, our DFT code's and VASP's mean charges of an element differed by 0.01 e in the median, and by about 0.3 e at most, in perchlorates, where our DFT code's match a calculation with all the electrons."}, "notes": ["Sites are numbered by element in the order of the structure's list, and are given only where an element's atoms differ by 0.05 e or more.", "A Bader charge is not an oxidation state: in a salt it's usually smaller, and in an alloy it also counts how the atoms share the space.", "Our own script averages the atoms' charges, and gives any maximum of the density on a bond between two like atoms of a non-metal or metalloid to those atoms.", "The remaining notes are on the crystal's structure and ground state.", "Without a U, the gap in r²SCAN+rVV10 of a compound with moments on an open d shell can be several times too narrow.", "r²SCAN+rVV10 can choose the wrong magnetic order, or give one to a crystal that really has none."], "caution": "The crystal's structure or ground state is in some doubt; see the notes after the results.", "structure": {"cell": {"a": 17.468, "b": 25.924, "c": 3.688, "beta": 96.24}, "sites": [["Cu", "2a", 0, 0, 0], ["C", "8j", 0.037, 0.1602, 0.9413], ["C", "8j", 0.0376, 0.2527, 0.9485], ["C", "8j", 0.0574, 0.1063, 0.8956], ["C", "8j", 0.0755, 0.2063, 0.891], ["C", "8j", 0.139, 0.043, 0.7128], ["C", "8j", 0.1654, 0.4729, 0.6443], ["C", "8j", 0.2101, 0.0271, 0.5736], ["C", "8j", 0.2282, 0.4452, 0.5391], ["N", "4g", 0, 0.0754, 0], ["N", "4i", 0.0977, 0, 0.788], ["N", "8j", 0.1209, 0.0916, 0.7626], ["Cl", "8j", 0.0828, 0.31, -0.111], ["Cl", "8j", 0.0878, 0.4405, 0.7748], ["Cl", "8j", 0.1671, 0.2079, 0.7718], ["Cl", "8j", 0.2275, 0.3797, 0.5544]], "relaxed_in": "r²SCAN+rVV10", "starting_structure": "a measured one from the Crystallography Open Database"}, "values": {"mean_charges_e": {"Cu": 1.1, "C": 0.37, "N": -1.3, "Cl": -0.16}, "charges_of_unlike_sites_e": {"C1": 0.03, "C2": 0.15, "C3": 1.15, "C4": 0.15, "C5": 1.14, "C6": 0.15, "C7": 0.02, "C8": 0.15, "N1": -1.27, "N2": -1.27, "N3": -1.33}, "mean_basin_volumes_Å3": {"Cu": 11.7, "C": 8.0, "N": 13.2, "Cl": 27.9}}, "ground_state": {"method": "r²SCAN+rVV10", "program": "our DFT code", "energy_above_hull_meV_per_atom": 150, "magnetic_order": "ferromagnetic", "kind_of_order_is_decided_in_this_method": false}, "notes_on_the_results": {"notes": ["The remaining notes are on the crystal's structure and ground state.", "The crystal's relaxation moved far from the starting structure.", "The magnetic order is undecided, since the lowest states are too close to rank with confidence."]}, "run_times": {"this_property": ["Our DFT code, r²SCAN+rVV10 single point with Bader charges (57 atoms, 64 k-points, spin-polarised): 4.0 min on 16 vCPUs (Intel Xeon)."]}}